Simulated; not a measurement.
{"formula": "TlCeTeS", "space_group": "R3m", "property": "effective masses", "method": {"name": "r²SCAN+rVV10 without spin–orbit coupling or phonons, as the bare bands' conductivity masses, averaged over each edge's carriers at 300 K", "program": "The DFT code and BoltzTraP2 26.3.1"}, "notes": ["A carrier's mass is the harmonic mean over directions.", "The distance to the next band is the least at one k-point, among the states within 0.1 eV of the edge.", "Spin–orbit coupling on its heavy atoms can change the masses markedly.", "The moments are held in their order, which a real crystal may have lost at 300 K. Another order, even of nearly the same energy, can halve or double a heavy mass.", "Values are capped at 50 mₑ. A heavier mass is only rough, and the interpolation's noise can make it far too light.", "The remaining notes are on the crystal's structure and ground state.", "r²SCAN leaves the 4f electron of trivalent Ce at the Fermi level, which can make an insulator a metal. A partly filled 4f shell has several states in r²SCAN, and a calculation can end in one that is up to 0.1 eV per atom above the lowest.", "r²SCAN+rVV10 can choose the wrong magnetic order, or give one to a crystal that really has none."], "caution": "Some of these results are doubtful; see the notes after them.", "structure": {"cell": {"a": 4.393, "c": 23.112}, "sites": [["Tl", "3a", 0, 0, 0], ["Ce", "3a", 0, 0, 0.488], ["Te", "3a", 0, 0, 0.2399], ["S", "3a", 0, 0, 0.7649]], "relaxed_in": "r²SCAN+rVV10", "starting_structure": "a calculated one from the Open Quantum Materials Database"}, "values": {"electron_mass_mₑ": 17, "electron_masses_by_direction_mₑ": {"in the ab plane": 12, "along c": "over 50"}, "electron_density_of_states_mass_mₑ": 15, "effective_density_of_conduction_states_at_300_K_per_cm3": 1.5e+21, "distance_to_the_next_conduction_band_of_its_spin_eV": 0.06, "hole_mass_mₑ": "over 50", "hole_masses_by_direction_mₑ": {"in the ab plane": 37, "along c": "over 50"}, "hole_density_of_states_mass_mₑ": 23, "effective_density_of_valence_states_at_300_K_per_cm3": 2.7e+21, "distance_to_the_next_valence_band_of_its_spin_eV": 0.58}, "ground_state": {"method": "r²SCAN+rVV10", "program": "dft", "energy_above_hull_meV_per_atom": 61, "magnetic_order": "antiferromagnetic", "kind_of_order_is_decided_in_this_method": false}, "notes_on_the_results": {"notes": ["Electrons: 12.1 mₑ in the ab plane and 95 along c, with a harmonic mean of 17.1. Their density-of-states mass, with all bands and valleys, is 15.3 mₑ. At the edge's own wavevector, the next band of its spin lies 0.10 eV higher. Among the states within 0.1 eV of the edge, that vertical distance falls to about 0.06 eV.", "Holes: 37.0 mₑ in the ab plane and 29000 along c, with a harmonic mean of 55. Their density-of-states mass, with all bands and valleys, is 22.7 mₑ. At the edge's own wavevector, the next band of its spin lies 1.89 eV lower. Among the states within 0.1 eV of the edge, that vertical distance falls to about 0.58 eV.", "HSE06 puts a band edge in another valley, so the masses may differ from these.", "The gap of these bands, 0.87 eV, is well under HSE06's, 1.95, so their edges may be other states than the real ones, or have other shapes.", "The conduction band may be cerium's 4f, which r²SCAN misplaces.", "The magnetic cell is twice as large as the crystal's primitive cell. That folds the bands, so the next band can be the same one, brought from another wavevector.", "The remaining notes are on the crystal's structure and ground state.", "The magnetic order is undecided, since the states that were compared may fill their orbitals differently.", "Beside the open 4f shell of trivalent Ce, the gap in r²SCAN+rVV10 usually opens at the 4f levels, and one of this size was typically a third of HSE06's in our tests."], "on_the_method": {"known_error": "We have no test on magnets or on bands as narrow as its electrons' and holes', whose masses depend strongly on the functional, and whose real carriers often hop as small polarons."}}, "run_times": {"this_property": ["r²SCAN+rVV10 single point with band energies, 4 runs (8 atoms, 169 k-points, spin-polarised): from 61 s (bands at 30 k-points) to 2.0 min (bands at 320 k-points) on 16 vCPUs, summing to 5.9 min.", "r²SCAN+rVV10 single point with band energies (8 atoms, 169 k-points, bands at 1 k-point, spin-polarised): 2.6 min on 4 vCPUs (Intel Xeon).", "BoltzTraP2, band interpolation and Boltzmann transport (8 atoms, 10 bands, 128 irreducible k-points): 4 s on 4 vCPUs (AMD EPYC).", "Together these used 1.8 vCPU-hours."]}}